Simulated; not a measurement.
{"formula": "LiBO2", "space_group": "I-42d", "property": "point defect", "of": {"defect": "Zn on Li's site"}, "method": {"name": "r²SCAN supercell at one k-point, searched from several starting structures in PBEsol, corrected for its size, and set against HSE06's band edges", "program": "VASP 6.6.1, with our DFT code for the band edges and the permittivity, and pydefect 0.10.1 for the correction"}, "notes": ["Charges from +1 to −1 were calculated, in a supercell of 128 atoms whose images lie 10.6 Å apart. There, at one mean-value k-point, away from Γ, VASP relaxed ten defect structures with PBEsol, and then, with r²SCAN, the best at each charge that the defect held. A relaxation stops, often at its first step in the second functional, once it is predicted to gain under 4 meV more in the first or 8 meV in the second, and that gain is counted. One that runs out of steps may have up to 50 meV left. The size correction (after Kumagai and Oba) uses a static permittivity of 6.5 to 9.9 by axis.", "The remaining notes are on the crystal's structure and ground state.", "The measured crystal that matches it was made under high pressure, and may be only metastable at normal pressure.", "The gap in r²SCAN is typically 20 to 30% too narrow, by our tests."], "caution": "Some of these results are doubtful; see the notes after them.", "values": {"host_band_gap_eV": 9.21, "stable_charges": [1, -1], "further_charges_may_be_stable": true, "transition_levels": [{"charges": "+1/-1", "above_valence_band_eV": 7.01, "below_conduction_band_eV": 2.2}], "formation_energy_with_fermi_level_at_valence_band_top_eV": {"+1": -3.11, "0": 4.0, "-1": 10.92}, "formation_energy_with_fermi_level_in_mid_gap_eV": 1.5, "growth_for_these_energies": {"favours_the_defect": "most", "chemical_potentials_from_elements_at_0_K_eV": {"Zn": 0.0, "Li": -1.97}, "in_equilibrium_with": ["elemental Zn", "solid Li₃B₇O₁₂ from the Materials Project", "solid Zn₄B₆O₁₃ from the Materials Project"]}, "capture_of_a_carrier": {"charge_before": -1, "captures": "hole", "zero_phonon_line_eV": 6.92, "relaxation_energy_eV": 1.61, "mean_phonon_energy_meV": 80, "huang_rhys_factor": 20.2, "classical_barrier_to_nonradiative_capture_eV": 4.4, "emission_peak_if_radiative_eV": 5.32, "emission_width_at_300_K_eV": 0.88}}, "structure": {"cell": {"a": 4.177, "c": 6.535}, "sites": [["Li", "4a", 0, 0, 0], ["B", "4b", 0, 0, 0.5], ["O", "8d", 0.3412, 0.25, 0.125]], "relaxed_in": "r²SCAN", "starting_structure": "a measured one from the Crystallography Open Database"}, "ground_state": {"method": "r²SCAN", "program": "our DFT code", "energy_above_hull_meV_per_atom": 0, "magnetic_order": "none"}, "notes_on_the_results": {"notes": ["Aligned by the mean electrostatic potential, HSE06's valence-band top lies 0.90 eV below r²SCAN's, and its conduction-band bottom 0.20 eV above r²SCAN's, whose gap is 8.11 eV with the supercell's settings. Unless it is said below, a deep level stays put while those edges move, so its depth changes by that edge's shift.", "The level (+1/−1) takes more than one electron at once, but there the charge 0 lies 0.09 eV higher, so near that a negative U isn't shown.", "At a charge of +1, it has 4 O at 1.96 Å, where Li had 4 O at 1.95 Å. At a charge of −1, it has 8 O at 2.32 to 2.81 Å, 4 Li at 2.57 Å and 4 B at 2.72 Å, where Li had 8 O at 1.95 to 2.75 Å, 4 Li at 2.65 Å and 4 B at 2.65 Å.", "At a charge of −1 the defect can capture a hole from the valence-band top, which frees 6.92 eV. The atoms then move, by 2.3 amu^½ Å in mass-weighted distance, and give 1.61 eV to phonons, so the emission peaks at 5.32 eV. Of that relaxation, 0.45 eV is the correction for the cell's size, mostly for the ions' polarisation beyond it. The motion and its forces are only those within the cell. By the forces that set off that motion, the phonons' mean energy is 80 meV, and so the Huang–Rhys factor is 20. That makes the band 0.84 eV wide at half its height in the cold, and 0.88 eV at 300 K. The two states' parabolas cross 4.4 eV up, which is the classical barrier to capture without light. Any error in HSE06's gap passes into these energies. This capture is at the level (0/−1), 6.92 eV above the valence-band top and 2.29 eV below the conduction-band bottom. That isn't among the levels above, since the state at a charge of 0 misses being stable by 0.09 eV where it comes nearest. In that state, with one unpaired electron and 50% of the atoms' spin on one Zn, it has 4 O at 2.14 Å, where Li had 4 O at 1.95 Å. Stiff modes rule the phonons' mean energy, so the Huang–Rhys factor is a lower bound. The hole is taken from its band's edge, though by this method it first traps itself in this crystal, by 0.89 eV, which would lower the zero-phonon line by as much. In our tests in GaN, this method's emission peaks were 0.15 to 0.9 eV too low.", "O₂ is taken as no richer than at 1000 K and 1 bar, and all else is at 0 K. With the Fermi level less than 3.11 eV above the valence-band top its energy is below zero, so it would form until it had pushed the Fermi level back.", "Only the nearest neighbours are listed, so longer bonds may be left out. HSE06 often makes so wide a gap too narrow, by a few tenths of an eV or, in the widest, by over 2 eV, so levels may lie further from one edge or both than is given, and one just inside the true gap may be missed. The edges' error also passes into the formation energies of charged states, and of those with a shallow or localised carrier."], "on_the_method": {"known_error": "Twenty donors' levels were 0.15 eV from measured ones on average, but the seven deeper than 0.1 eV were 0.4 off and the worst 1.4; formation energies were 0.5 eV off for Schottky and Frenkel pairs, nearly all in halides, and a like calculation of neutral oxygen vacancies was 0.8 eV off."}}, "run_times": {"this_property": ["Our DFT code, r²SCAN single point (8 atoms, 144 k-points): 5 s on 4 vCPUs (AMD EPYC).", "Our DFT code, HSE06 single point with band energies (8 atoms, 5×5×5 k-mesh, bands at 3 k-points): 12 s on 16 vCPUs (AMD EPYC).", "Our DFT code, r²SCAN single point with band energies (8 atoms, 7×7×7 k-mesh, bands at 4 k-points): 5 s on 4 vCPUs (AMD EPYC).", "Our DFT code, r²SCAN DFPT Γ-point phonons, permittivity and Born charges with their ground state (8 atoms, 144 k-points, further k-points of its own for the field's response): 16 s on 4 vCPUs (AMD EPYC).", "pydefect, finite-size charge corrections, 10 runs: 2 to 3 s each on 4 vCPUs (AMD EPYC), summing to 27 s.", "Its runs, timed or not, include those on the perfect crystal, and any on an element, but not those behind its hull of competing phases."]}}